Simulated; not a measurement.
{"formula": "BaSrSi4O4N4", "space_group": "P1", "property": "Bader charges", "method": {"name": "r²SCAN, with Bader's analysis of the density", "program": "our DFT code", "known_error": "In our tests on over 100 crystals, our DFT code's and VASP's mean charges of an element differed by 0.01 e in the median, and by about 0.3 e at most, in perchlorates, where our DFT code's match a calculation with all the electrons."}, "notes": ["A Bader charge is not an oxidation state: in a salt it's usually smaller, and in an alloy it also counts how the atoms share the space.", "Our own script averages the atoms' charges, and gives any maximum of the density on a bond between two like atoms of a non-metal or metalloid to those atoms.", "The remaining notes are on the crystal's structure and ground state.", "The gap in r²SCAN is typically 20 to 30% too narrow, by our tests."], "values": {"mean_charges_e": {"Ba": 1.62, "Sr": 1.66, "Si": 3.23, "O": -1.63, "N": -2.42}, "mean_basin_volumes_Å3": {"Ba": 24.3, "Sr": 18.0, "Si": 3.0, "O": 16.9, "N": 16.3}}, "structure": {"cell": {"a": 7.294, "b": 7.283, "c": 7.281, "alpha": 82.16, "beta": 80.98, "gamma": 81.03}, "sites": [["Ba", "1a", 0, 0, 0], ["Ba", "1a", 0.1111, 0.9918, 0.474], ["Sr", "1a", 0.1237, 0.47, 0.9653], ["Sr", "1a", 0.9845, 0.5264, 0.5078], ["Si", "1a", 0.4462, 0.6519, 0.2044], ["Si", "1a", 0.4553, 0.1535, 0.7071], ["Si", "1a", 0.4552, 0.5555, 0.606], ["Si", "1a", 0.4639, 0.0611, 0.1043], ["Si", "1a", 0.6446, 0.878, 0.4262], ["Si", "1a", 0.656, 0.3803, 0.9258], ["Si", "1a", 0.6578, 0.7761, 0.8298], ["Si", "1a", 0.661, 0.2815, 0.3327], ["O", "1a", 0.2266, 0.668, 0.1828], ["O", "1a", 0.2336, 0.1782, 0.6967], ["O", "1a", 0.2369, 0.6387, 0.6439], ["O", "1a", 0.2502, 0.1606, 0.1336], ["O", "1a", 0.8608, 0.8371, 0.3371], ["O", "1a", 0.8718, 0.3526, 0.8314], ["O", "1a", 0.8796, 0.3053, 0.3195], ["O", "1a", 0.8802, 0.7854, 0.7993], ["N", "1a", 0.493, 0.8643, 0.2671], ["N", "1a", 0.5046, 0.3628, 0.768], ["N", "1a", 0.5114, 0.4837, 0.384], ["N", "1a", 0.5216, 0.9839, 0.8848], ["N", "1a", 0.5946, 0.1, 0.4995], ["N", "1a", 0.5939, 0.5999, 1.0015], ["N", "1a", 0.601, 0.7184, 0.6216], ["N", "1a", 0.6201, 0.2155, 0.1205]], "relaxed_in": "r²SCAN", "starting_structure": "a calculated one from the Alexandria database"}, "ground_state": {"method": "r²SCAN", "program": "our DFT code", "energy_above_hull_meV_per_atom": 2, "magnetic_order": "none"}, "run_times": {"this_property": ["Our DFT code, r²SCAN single point with Bader charges (28 atoms, 120 k-points): 40 s on 16 vCPUs (AMD EPYC)."]}}